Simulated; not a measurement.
{"formula": "LaAgW2O8", "space_group": "P-1", "property": "elastic stiffness", "method": {"name": "r²SCAN, from the stresses under strains of about 1% with the atoms relaxed, at 0 K", "program": "dft", "known_error": "In our tests of r²SCAN on semiconductors and insulators without moments, the bulk modulus was typically 6% from the measured one (167 crystals), and the shear modulus 4%, mostly too high (57)."}, "notes": ["The constants are the independent ones, in Voigt's notation, with x along a and y in the plane of a and b.", "The first three moduli are a polycrystal's, as Hill's means of Reuss's and Voigt's bounds, and they give the sound speeds and the Debye temperature. The hydrostatic bulk modulus is a single crystal's, in the limit of zero pressure. The minimum conductivity is Cahill's estimate of what vibrations alone would carry in the same solid fully disordered, at high temperature, and isn't the crystal's.", "An elastically stable crystal can still have unstable vibrations.", "The values leave out spin–orbit coupling.", "The remaining notes are on the crystal's structure and ground state.", "r²SCAN puts Cu's and Ag's filled d levels too high, so such a compound's gap is typically 0.8 to 1.5 eV too narrow, and can close."], "caution": "Some of these results are doubtful; see the notes after them.", "structure": {"cell": {"a": 5.18, "b": 5.892, "c": 6.502, "alpha": 64.84, "beta": 68.47, "gamma": 87.22}, "sites": [["Ag", "1a", 0, 0, 0], ["La", "1e", 0.5, 0.5, 0], ["W", "2i", 0.2646, 0.8291, 0.4765], ["O", "2i", 0.1253, 0.1806, 0.3197], ["O", "2i", 0.2452, 0.7314, 0.2601], ["O", "2i", 0.2888, 0.5386, 0.7112], ["O", "2i", 0.38, -0.0207, 0.7091]], "relaxed_in": "r²SCAN", "starting_structure": "a calculated one from the Alexandria database"}, "values": {"bulk_modulus_GPa": 79.6, "shear_modulus_GPa": 36.2, "young_modulus_GPa": 94.3, "poisson_ratio": 0.3, "elastically_stable": true, "elastic_constants_GPa": {"C11": 167, "C12": 48.9, "C13": 97.5, "C22": 94.0, "C23": 56.3, "C33": 207, "C44": 31.9, "C55": 48.1, "C66": 44.2, "C14": 1.0, "C15": -2.7, "C16": -22.0, "C24": 18.1, "C25": -18.8, "C26": -14.2, "C34": 7.4, "C35": -8.6, "C36": -5.3, "C45": 11.3, "C46": -14.0, "C56": -8.1}, "density_g_per_cm3": 7.44, "hydrostatic_bulk_modulus_GPa": 62.2, "bulk_modulus_bounds_GPa": [62.2, 97.1], "shear_modulus_bounds_GPa": [29.9, 42.5], "universal_anisotropy_index": 2.7, "bulk_over_shear_modulus": 2.2, "young_moduli_along_x_y_z_GPa": [102, 53.6, 137], "linear_compressibilities_along_x_y_z_per_TPa": [2.44, 12.6, 0.99], "longitudinal_sound_speed_km_per_s": 4.15, "transverse_sound_speed_km_per_s": 2.21, "mean_sound_speed_km_per_s": 2.47, "debye_temperature_K": 306, "minimum_lattice_thermal_conductivity_W_per_m_K": 0.83}, "ground_state": {"method": "r²SCAN", "program": "dft", "energy_above_hull_meV_per_atom": 33, "magnetic_order": "none"}, "notes_on_the_results": {"notes": ["The crystal is so anisotropic that its polycrystal's moduli are only a rough guide.", "The remaining notes are on the crystal's structure and ground state.", "The crystal lies 33 meV per atom above another structure of this formula, one built by analogy with a form of GdAgW₂O₈, in space group C2/m."]}, "run_times": {"this_property": ["r²SCAN relaxation in a fixed cell for the elastic constants, 13 runs (12 atoms, 120 k-points): from 11 s (3 steps) to 44 s (6 steps) on 16 vCPUs, summing to 4.3 min."]}}